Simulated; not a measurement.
{"material": "monolayer GeS on Ni(100)", "family": "contacts to monolayer semiconductors", "design": {"channel": "GeS", "contact": "Ni", "face": "(100)"}, "system": "monolayer GeS on Ni(100)", "channel": "GeS", "contact": "Ni", "contact_structure": "fcc", "contact_face": "(100)", "method": "One unstrained sheet on a slab of the contact, relaxed in r²SCAN+rVV10 by our DFT code, with 0.1 eV of Gaussian smearing, from a structure that the learned potential PET-MAD had chosen and relaxed. The free sheet's HSE06 band edges, with spin–orbit shifts from r²SCAN in VASP, are placed by the electrostatic potential at the sheet's innermost atoms. The values are the cells' weighted mean.", "check_against_measurements": {"summary": "Against published spectra of 18 monolayers on clean conductors (such as those of Bruix et al.), hole barriers were 0.20 eV off (root mean square, and 0.64 at worst), and the change from one channel to another 0.13 eV off, while three monolayer transistors' electron barriers (Xing et al. and Liu et al.) were 0.16 to 0.63 eV under the calculated ones. The change from one contact to another is much less sure: in those spectra it was 0.23 eV off, no better than predicting no change (0.20), and in devices, mostly of thicker flakes that were calculated as one sheet, it was 0.34 eV off against 0.42, a gain that rests on one laboratory's series, with only 5 of 14 large calculated changes measured at half their size or more. One more measured contact gave no result, as its relaxation didn't settle. A later comparison, with one spectrum each of MoSSe, WSSe, PtTe₂, phosphorene, arsenene and PbI₂ (such as that of Sakano et al.), was worse: their hole barriers were 0.38 eV off (0.73 for phosphorene), and a change of channel 0.41 eV, against 0.73 for predicting none. Beyond those, only the dichalcogenides of Mo and W, PtSe₂, InSe and GaSe were compared. The other properties, the metallic compounds and most of the other contacts weren't.", "properties": {"electron barrier": {"bar": "missed, with an error of 0.23 eV in a change of contact in spectra, against 0.20 for predicting no change, though it met the bar in devices and, over all the spectra, for a change of channel", "least_change_taken_as_resolved": "0.45 eV"}, "hole barrier": {"bar": "missed, with an error of 0.23 eV in a change of contact in spectra, against 0.20 for predicting no change, though it met the bar in devices and, over all the spectra, for a change of channel", "least_change_taken_as_resolved": "0.45 eV"}}, "failed": {"a barrier's change between two contacts, against spectra": "an error in a change of 0.23 eV, against a bar of 0.40 and 0.20 for predicting no change, though it beat that against devices"}}, "limits": "This is an ideal, clean and static contact to an undoped sheet, unlike a metal that is evaporated straight onto one. The free sheet's edges are moved rigidly, which leaves out the contact's screening of the gap and the mixing of their states. Barriers read from transistors can be far lower. Only pure Fe, Co and Ni have spin, and no charge density wave is looked for, though a contact's free top layer can relax into one. The sheet can shift one thin slab's work function by up to about 0.3 eV.", "caution": "Some of these results are doubtful; see the notes after them.", "definitions": "The electron barrier is the sheet's conduction edge less the Fermi level, and the hole barrier the Fermi level less its valence edge. The spacing is between the two facing planes of atoms. The work of separation parts the two without letting either relax.", "free_sheet": {"structure": "puckered", "lattice_A": [3.532, 4.607], "ionisation_energy_eV": 5.555, "electron_affinity_eV": 3.155}, "values": {"electron_barrier_eV": 1.219, "hole_barrier_eV": 1.18, "work_function_of_slab_underside_eV": 5.04, "vacuum_level_change_on_adding_sheet_eV": -0.412, "rigid_work_of_separation_J_per_m2": 4.148, "spacing_between_outer_planes_A": 1.546}, "cells": [{"contact_thickness": "5 planes", "contact_strains": [0.0192, -0.0032], "area_A2": 48.82, "weight": 0.5, "values": {"electron_barrier_eV": 1.218, "hole_barrier_eV": 1.182, "work_function_of_slab_underside_eV": 5.044, "vacuum_level_change_on_adding_sheet_eV": -0.39, "rigid_work_of_separation_J_per_m2": 4.161, "spacing_between_outer_planes_A": 1.541}, "largest_force_eV_per_A": 0.016, "structure_from_learned_potential": {"cell_A": [[3.532, 0.0, 0.0], [0.0, 13.82, 0.0], [0.0, 0.0, 26.466]], "symbols": ["Ge", "Ge", "S", "S", "Ge", "Ge", "S", "S", "Ge", "Ge", "S", "S", "Ni", "Ni", "Ni", "Ni", "Ni", "Ni", "Ni", "Ni", "Ni", "Ni", "Ni", "Ni", "Ni", "Ni", "Ni", "Ni", "Ni", "Ni", "Ni", "Ni", "Ni", "Ni", "Ni", "Ni", "Ni", "Ni", "Ni", "Ni", "Ni", "Ni", "Ni", "Ni", "Ni", "Ni", "Ni", "Ni", "Ni", "Ni", "Ni", "Ni"], "positions_A": [[1.924, 10.376, 15.28], [4.372, 12.394, 17.719], [2.453, 10.592, 17.458], [5.055, 13.369, 15.45], [3.048, 15.912, 15.547], [4.439, 15.567, 19.466], [2.63, 13.991, 19.31], [4.712, 16.313, 17.107], [3.428, 18.943, 15.26], [4.957, 21.07, 17.686], [3.218, 19.397, 17.492], [4.258, 21.79, 15.551], [1.682, 1.748, 13.712], [-0.08, 0.1, 14.115], [1.701, 5.144, 13.778], [-0.069, 3.421, 13.74], [1.81, 8.628, 13.789], [-0.002, 6.908, 13.819], [1.776, 12.096, 13.805], [0.073, 10.392, 13.743], [-0.03, 1.687, 12.05], [1.761, -0.009, 12.093], [-0.031, 5.195, 12.058], [1.723, 3.452, 12.033], [0.0, 8.634, 12.054], [1.769, 6.902, 12.066], [0.006, 12.143, 12.08], [1.797, 10.388, 12.059], [1.766, 1.728, 10.356], [3.532, 0.0, 10.356], [1.766, 5.182, 10.356], [0.0, 3.455, 10.356], [1.766, 8.638, 10.356], [0.0, 6.91, 10.356], [1.766, 12.093, 10.356], [0.0, 10.365, 10.356], [0.0, 1.728, 8.647], [1.766, 0.0, 8.647], [0.0, 5.182, 8.647], [1.766, 3.455, 8.647], [0.0, 8.638, 8.647], [1.766, 6.91, 8.647], [0.0, 12.093, 8.647], [1.766, 10.365, 8.647], [1.766, 1.728, 7.0], [0.0, 0.0, 7.0], [1.766, 5.182, 7.0], [0.0, 3.455, 7.0], [1.766, 8.638, 7.0], [0.0, 6.91, 7.0], [1.766, 12.093, 7.0], [0.0, 10.365, 7.0]]}, "structure_after_dft": {"cell_A": [[3.532, 0.0, 0.0], [0.0, 13.82, 0.0], [0.0, 0.0, 26.466]], "symbols": ["Ge", "Ge", "S", "S", "Ge", "Ge", "S", "S", "Ge", "Ge", "S", "S", "Ni", "Ni", "Ni", "Ni", "Ni", "Ni", "Ni", "Ni", "Ni", "Ni", "Ni", "Ni", "Ni", "Ni", "Ni", "Ni", "Ni", "Ni", "Ni", "Ni", "Ni", "Ni", "Ni", "Ni", "Ni", "Ni", "Ni", "Ni", "Ni", "Ni", "Ni", "Ni", "Ni", "Ni", "Ni", "Ni", "Ni", "Ni", "Ni", "Ni"], "positions_A": [[1.78, 10.389, 15.319], [3.561, 12.37, 17.364], [1.802, 10.646, 17.578], [5.304, 13.627, 15.171], [3.535, 15.885, 15.471], [1.811, 14.803, 19.386], [0.042, 13.05, 19.605], [3.562, 15.694, 17.64], [3.472, 18.946, 15.293], [5.004, 20.945, 17.75], [3.281, 19.267, 17.536], [4.248, 21.78, 15.649], [1.769, 1.725, 13.964], [0.002, 0.002, 13.844], [1.747, 5.172, 13.788], [-0.001, 3.47, 13.742], [1.791, 8.616, 13.834], [0.004, 6.914, 13.851], [1.766, 12.07, 13.733], [0.001, 10.395, 13.797], [0.001, 1.726, 12.054], [1.767, 0.022, 12.056], [-0.002, 5.207, 12.048], [1.763, 3.432, 12.052], [-0.011, 8.628, 12.069], [1.777, 6.919, 12.061], [0.001, 12.1, 12.026], [1.765, 10.346, 12.05], [1.766, 1.728, 10.348], [3.532, 0.0, 10.348], [1.766, 5.182, 10.348], [0.0, 3.455, 10.348], [1.766, 8.638, 10.348], [0.0, 6.91, 10.348], [1.766, 12.093, 10.348], [0.0, 10.365, 10.348], [0.0, 1.728, 8.611], [1.766, 0.0, 8.611], [0.0, 5.182, 8.611], [1.766, 3.455, 8.611], [0.0, 8.638, 8.611], [1.766, 6.91, 8.611], [0.0, 12.093, 8.611], [1.766, 10.365, 8.611], [1.766, 1.728, 6.956], [0.0, 0.0, 6.956], [1.766, 5.182, 6.956], [0.0, 3.455, 6.956], [1.766, 8.638, 6.956], [0.0, 6.91, 6.956], [1.766, 12.093, 6.956], [0.0, 10.365, 6.956]]}}, {"contact_thickness": "6 planes", "contact_strains": [0.0192, -0.0032], "area_A2": 48.82, "weight": 0.5, "values": {"electron_barrier_eV": 1.22, "hole_barrier_eV": 1.179, "work_function_of_slab_underside_eV": 5.036, "vacuum_level_change_on_adding_sheet_eV": -0.435, "rigid_work_of_separation_J_per_m2": 4.134, "spacing_between_outer_planes_A": 1.551}, "largest_force_eV_per_A": 0.068, "structure_from_learned_potential": {"cell_A": [[3.532, 0.0, 0.0], [0.0, 13.82, 0.0], [0.0, 0.0, 28.153]], "symbols": ["Ge", "Ge", "S", "S", "Ge", "Ge", "S", "S", "Ge", "Ge", "S", "S", "Ni", "Ni", "Ni", "Ni", "Ni", "Ni", "Ni", "Ni", "Ni", "Ni", "Ni", "Ni", "Ni", "Ni", "Ni", "Ni", "Ni", "Ni", "Ni", "Ni", "Ni", "Ni", "Ni", "Ni", "Ni", "Ni", "Ni", "Ni", "Ni", "Ni", "Ni", "Ni", "Ni", "Ni", "Ni", "Ni", "Ni", "Ni", "Ni", "Ni", "Ni", "Ni", "Ni", "Ni", "Ni", "Ni", "Ni", "Ni"], "positions_A": [[1.639, -0.064, 16.982], [3.102, 2.074, 19.403], [1.373, 0.398, 19.211], [2.407, 2.802, 17.261], [0.158, 5.217, 16.974], [2.621, 7.168, 19.458], [0.678, 5.373, 19.148], [3.171, 8.139, 17.219], [1.243, 10.704, 17.267], [2.605, 10.344, 21.153], [0.793, 8.778, 20.964], [2.896, 11.129, 18.818], [1.747, 1.711, 15.531], [-0.084, -0.043, 15.494], [1.832, 5.214, 15.439], [0.027, 3.438, 15.527], [1.669, 8.758, 15.802], [-0.012, 6.942, 15.518], [1.685, 12.056, 15.461], [-0.098, 10.395, 15.428], [-0.006, 1.72, 13.779], [1.728, 0.01, 13.769], [0.026, 5.204, 13.771], [1.758, 3.446, 13.771], [-0.014, 8.64, 13.803], [1.76, 6.969, 13.788], [-0.045, 12.091, 13.745], [1.732, 10.328, 13.764], [1.766, 1.728, 12.064], [3.532, 0.0, 12.064], [1.766, 5.182, 12.064], [0.0, 3.455, 12.064], [1.766, 8.638, 12.064], [0.0, 6.91, 12.064], [1.766, 12.093, 12.064], [0.0, 10.365, 12.064], [0.0, 1.728, 10.354], [1.766, 0.0, 10.354], [0.0, 5.182, 10.354], [1.766, 3.455, 10.354], [0.0, 8.638, 10.354], [1.766, 6.91, 10.354], [0.0, 12.093, 10.354], [1.766, 10.365, 10.354], [1.766, 1.728, 8.647], [0.0, 0.0, 8.647], [1.766, 5.182, 8.647], [0.0, 3.455, 8.647], [1.766, 8.638, 8.647], [0.0, 6.91, 8.647], [1.766, 12.093, 8.647], [0.0, 10.365, 8.647], [0.0, 1.728, 7.0], [1.766, 0.0, 7.0], [0.0, 5.182, 7.0], [1.766, 3.455, 7.0], [0.0, 8.638, 7.0], [1.766, 6.91, 7.0], [0.0, 12.093, 7.0], [1.766, 10.365, 7.0]]}, "structure_after_dft": {"cell_A": [[3.532, 0.0, 0.0], [0.0, 13.82, 0.0], [0.0, 0.0, 28.153]], "symbols": ["Ge", "Ge", "S", "S", "Ge", "Ge", "S", "S", "Ge", "Ge", "S", "S", "Ni", "Ni", "Ni", "Ni", "Ni", "Ni", "Ni", "Ni", "Ni", "Ni", "Ni", "Ni", "Ni", "Ni", "Ni", "Ni", "Ni", "Ni", "Ni", "Ni", "Ni", "Ni", "Ni", "Ni", "Ni", "Ni", "Ni", "Ni", "Ni", "Ni", "Ni", "Ni", "Ni", "Ni", "Ni", "Ni", "Ni", "Ni", "Ni", "Ni", "Ni", "Ni", "Ni", "Ni", "Ni", "Ni", "Ni", "Ni"], "positions_A": [[1.71, -0.055, 17.018], [3.228, 1.974, 19.468], [1.507, 0.302, 19.259], [2.484, 2.791, 17.359], [0.065, 5.226, 17.034], [2.125, 7.328, 19.132], [0.184, 5.531, 19.261], [3.552, 8.442, 16.896], [1.71, 10.711, 17.198], [1.002, 9.712, 21.36], [-0.788, 8.037, 21.362], [1.971, 10.626, 19.34], [1.778, 1.735, 15.568], [-0.018, -0.01, 15.504], [1.794, 5.214, 15.5], [0.035, 3.444, 15.549], [1.775, 8.633, 15.56], [0.014, 6.895, 15.441], [1.758, 12.106, 15.458], [-0.02, 10.358, 15.676], [0.014, 1.737, 13.776], [1.764, 0.024, 13.762], [0.009, 5.166, 13.758], [1.761, 3.446, 13.781], [0.003, 8.66, 13.766], [1.774, 6.919, 13.734], [-0.005, 12.07, 13.767], [1.769, 10.362, 13.769], [1.766, 1.728, 12.062], [3.532, 0.0, 12.062], [1.766, 5.182, 12.062], [0.0, 3.455, 12.062], [1.766, 8.638, 12.062], [0.0, 6.91, 12.062], [1.766, 12.093, 12.062], [0.0, 10.365, 12.062], [0.0, 1.728, 10.342], [1.766, 0.0, 10.342], [0.0, 5.182, 10.342], [1.766, 3.455, 10.342], [0.0, 8.638, 10.342], [1.766, 6.91, 10.342], [0.0, 12.093, 10.342], [1.766, 10.365, 10.342], [1.766, 1.728, 8.601], [0.0, 0.0, 8.601], [1.766, 5.182, 8.601], [0.0, 3.455, 8.601], [1.766, 8.638, 8.601], [0.0, 6.91, 8.601], [1.766, 12.093, 8.601], [0.0, 10.365, 8.601], [0.0, 1.728, 6.947], [1.766, 0.0, 6.947], [0.0, 5.182, 6.947], [1.766, 3.455, 6.947], [0.0, 8.638, 6.947], [1.766, 6.91, 6.947], [0.0, 12.093, 6.947], [1.766, 10.365, 6.947]]}}], "notes_on_the_results": {"notes": ["a bond in the sheet has changed by over 10%, so the barriers only say where the free sheet's edges would lie"]}, "run_times": ["starting structure from the learned potential PET-MAD, 2 runs (52 to 60 atoms): 76 to 98 s each on 16 vCPUs (AMD EPYC).", "r²SCAN+rVV10 relaxation in our DFT code, 3 runs (52 to 60 atoms): 1,019 to 4,060 s each on 60 vCPUs (AMD EPYC, Intel Xeon).", "r²SCAN+rVV10 single point in our DFT code, 2 runs (52 to 60 atoms): 506 to 1,376 s each on 60 vCPUs (AMD EPYC, Intel Xeon).", "r²SCAN+rVV10 single points on the whole and its two parts in our DFT code (52 atoms): 1,625 s on 60 vCPUs (Intel Xeon).", "r²SCAN+rVV10 single points on the whole and its two parts in our DFT code (60 atoms): 2,089 s on 60 vCPUs (Intel Xeon)."]}